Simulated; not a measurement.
{"formula": "BiSc3S6", "space_group": "P2_1/m", "property": "infrared spectrum", "method": {"name": "r²SCAN, from the harmonic vibrations at Γ and the Born charges", "program": "dft", "known_error": "In our tests of r²SCAN on 200 measured infrared and Raman lines of 41 crystals, half of the frequencies were within 1.6% and nine in ten within 7%, soft ones worst, but no intensity was compared with a measurement."}, "notes": ["By symmetry, the optical modes are 20Ag + 10Bg, seen in Raman spectra alone; and 9Au + 18Bu, seen in infrared spectra alone.", "Only a few kinds of bond are examined in naming a mode's motion, so it may also stretch others.", "The lines are at their harmonic, transverse frequencies. Stability away from Γ wasn't calculated. Intensities are areas, averaged over directions and for a mole of the formula as it's written. A relative one has the largest as 100, and is null where symmetry forbids the line. Brackets give the direction of the field that is absorbed. Only the main shares of the kinetic energy are given.", "The values leave out spin–orbit coupling.", "The remaining notes are on the crystal's structure and ground state.", "Without spin–orbit coupling, the gap in r²SCAN of a compound of Pb, Bi or Po can be far wider than the real one, as it is in PbTe and Bi₂Te₃.", "With spin–orbit coupling a gap in r²SCAN is usually too narrow, so it needn't be nearer the real one than the gap without."], "values": {"infrared_active_lines": 27, "strongest_line_cm-1": 169, "its_intensity_km_per_mol": 1297, "total_intensity_km_per_mol": 8912, "highest_polar_longitudinal_frequency_cm-1": 385, "lines": [{"frequency_cm-1": 30, "symmetry": "Bg", "relative_intensity": null, "raman_active": true, "kinetic_energy": "Bi 98%"}, {"frequency_cm-1": 32, "symmetry": "Au (∥ b)", "relative_intensity": 11, "raman_active": false, "kinetic_energy": "Bi 54%, S 24%, Sc 22%"}, {"frequency_cm-1": 50, "symmetry": "Ag", "relative_intensity": null, "raman_active": true, "kinetic_energy": "Bi 94%"}, {"frequency_cm-1": 58, "symmetry": "Bu (⊥ b)", "relative_intensity": 17, "raman_active": false, "kinetic_energy": "Bi 52%, S 25%, Sc 22%"}, {"frequency_cm-1": 69, "symmetry": "Au (∥ b)", "relative_intensity": 9, "raman_active": false, "kinetic_energy": "Sc 48%, S 47%"}, {"frequency_cm-1": 81, "symmetry": "Bu (⊥ b)", "relative_intensity": 8, "raman_active": false, "kinetic_energy": "Bi 38%, Sc 32%, S 29%"}, {"frequency_cm-1": 88, "symmetry": "Ag", "relative_intensity": null, "raman_active": true, "kinetic_energy": "Bi 78%, Sc 16%"}, {"frequency_cm-1": 99, "symmetry": "Bg", "relative_intensity": null, "raman_active": true, "kinetic_energy": "Sc 63%, S 36%"}, {"frequency_cm-1": 99, "symmetry": "Au (∥ b)", "relative_intensity": 0, "raman_active": false, "kinetic_energy": "Sc 61%, S 38%"}, {"frequency_cm-1": 115, "symmetry": "Ag", "relative_intensity": null, "raman_active": true, "kinetic_energy": "Sc 57%, S 42%"}, {"frequency_cm-1": 116, "symmetry": "Bg", "relative_intensity": null, "raman_active": true, "kinetic_energy": "Sc 63%, S 36%"}, {"frequency_cm-1": 119, "symmetry": "Ag", "relative_intensity": null, "raman_active": true, "kinetic_energy": "Sc 52%, S 44%"}, {"frequency_cm-1": 126, "symmetry": "Bg", "relative_intensity": null, "raman_active": true, "kinetic_energy": "Sc 73%, S 27%"}, {"frequency_cm-1": 130, "symmetry": "Bu (⊥ b)", "relative_intensity": 17, "raman_active": false, "kinetic_energy": "S 55%, Sc 36%"}, {"frequency_cm-1": 131, "symmetry": "Bu (⊥ b)", "relative_intensity": 3, "raman_active": false, "kinetic_energy": "Sc 52%, S 40%"}, {"frequency_cm-1": 144, "symmetry": "Ag", "relative_intensity": null, "raman_active": true, "kinetic_energy": "Sc 58%, S 28%"}, {"frequency_cm-1": 161, "symmetry": "Bu (⊥ b)", "relative_intensity": 31, "raman_active": false, "kinetic_energy": "S 66%, Sc 32%"}, {"frequency_cm-1": 169, "symmetry": "Au (∥ b)", "relative_intensity": 100, "raman_active": false, "kinetic_energy": "S 85%"}, {"frequency_cm-1": 177, "symmetry": "Bu (⊥ b)", "relative_intensity": 49, "raman_active": false, "kinetic_energy": "S 78%, Sc 19%"}, {"frequency_cm-1": 177, "symmetry": "Ag", "relative_intensity": null, "raman_active": true, "kinetic_energy": "S 59%, Sc 38%"}, {"frequency_cm-1": 184, "symmetry": "Ag", "relative_intensity": null, "raman_active": true, "kinetic_energy": "Sc 50%, S 49%"}, {"frequency_cm-1": 193, "symmetry": "Bu (⊥ b)", "relative_intensity": 5, "raman_active": false, "kinetic_energy": "Sc 50%, S 50%"}, {"frequency_cm-1": 195, "symmetry": "Ag", "relative_intensity": null, "raman_active": true, "kinetic_energy": "S 76%, Sc 24%"}, {"frequency_cm-1": 202, "symmetry": "Bg", "relative_intensity": null, "raman_active": true, "kinetic_energy": "S 97%"}, {"frequency_cm-1": 208, "symmetry": "Bu (⊥ b)", "relative_intensity": 62, "raman_active": false, "kinetic_energy": "S 66%, Sc 34%"}, {"frequency_cm-1": 213, "symmetry": "Bg", "relative_intensity": null, "raman_active": true, "kinetic_energy": "S 94%"}, {"frequency_cm-1": 215, "symmetry": "Au (∥ b)", "relative_intensity": 39, "raman_active": false, "kinetic_energy": "S 80%, Sc 20%", "motion": "stretches Sc–S"}, {"frequency_cm-1": 215, "symmetry": "Ag", "relative_intensity": null, "raman_active": true, "kinetic_energy": "S 71%, Sc 29%", "motion": "stretches Sc–S"}, {"frequency_cm-1": 223, "symmetry": "Ag", "relative_intensity": null, "raman_active": true, "kinetic_energy": "S 79%, Sc 20%"}, {"frequency_cm-1": 226, "symmetry": "Au (∥ b)", "relative_intensity": 0, "raman_active": false, "kinetic_energy": "S 94%"}, {"frequency_cm-1": 226, "symmetry": "Bu (⊥ b)", "relative_intensity": 6, "raman_active": false, "kinetic_energy": "S 88%", "motion": "stretches Sc–S"}, {"frequency_cm-1": 231, "symmetry": "Bg", "relative_intensity": null, "raman_active": true, "kinetic_energy": "S 68%, Sc 32%", "motion": "stretches Sc–S"}, {"frequency_cm-1": 233, "symmetry": "Au (∥ b)", "relative_intensity": 11, "raman_active": false, "kinetic_energy": "S 69%, Sc 31%", "motion": "stretches Sc–S"}, {"frequency_cm-1": 237, "symmetry": "Ag", "relative_intensity": null, "raman_active": true, "kinetic_energy": "S 87%"}, {"frequency_cm-1": 238, "symmetry": "Bu (⊥ b)", "relative_intensity": 41, "raman_active": false, "kinetic_energy": "S 74%, Sc 25%"}, {"frequency_cm-1": 238, "symmetry": "Bg", "relative_intensity": null, "raman_active": true, "kinetic_energy": "S 93%"}, {"frequency_cm-1": 242, "symmetry": "Au (∥ b)", "relative_intensity": 47, "raman_active": false, "kinetic_energy": "S 64%, Sc 36%", "motion": "stretches Sc–S"}, {"frequency_cm-1": 246, "symmetry": "Bu (⊥ b)", "relative_intensity": 54, "raman_active": false, "kinetic_energy": "S 59%, Sc 41%", "motion": "stretches Sc–S"}, {"frequency_cm-1": 248, "symmetry": "Ag", "relative_intensity": null, "raman_active": true, "kinetic_energy": "S 76%, Sc 24%", "motion": "stretches Sc–S"}, {"frequency_cm-1": 254, "symmetry": "Bg", "relative_intensity": null, "raman_active": true, "kinetic_energy": "S 73%, Sc 27%", "motion": "stretches Sc–S"}, {"frequency_cm-1": 257, "symmetry": "Ag", "relative_intensity": null, "raman_active": true, "kinetic_energy": "S 84%"}, {"frequency_cm-1": 260, "symmetry": "Bu (⊥ b)", "relative_intensity": 40, "raman_active": false, "kinetic_energy": "S 74%, Sc 24%", "motion": "stretches Sc–S"}, {"frequency_cm-1": 261, "symmetry": "Ag", "relative_intensity": null, "raman_active": true, "kinetic_energy": "S 81%, Sc 19%", "motion": "stretches Sc–S"}, {"frequency_cm-1": 265, "symmetry": "Bu (⊥ b)", "relative_intensity": 29, "raman_active": false, "kinetic_energy": "S 63%, Sc 36%", "motion": "stretches Sc–S"}, {"frequency_cm-1": 272, "symmetry": "Au (∥ b)", "relative_intensity": 40, "raman_active": false, "kinetic_energy": "S 64%, Sc 36%", "motion": "stretches Sc–S"}, {"frequency_cm-1": 278, "symmetry": "Ag", "relative_intensity": null, "raman_active": true, "kinetic_energy": "S 68%, Sc 32%", "motion": "stretches Sc–S"}, {"frequency_cm-1": 283, "symmetry": "Bg", "relative_intensity": null, "raman_active": true, "kinetic_energy": "S 75%, Sc 25%", "motion": "stretches Sc–S"}, {"frequency_cm-1": 284, "symmetry": "Bu (⊥ b)", "relative_intensity": 3, "raman_active": false, "kinetic_energy": "S 84%, Sc 16%", "motion": "stretches Sc–S"}, {"frequency_cm-1": 304, "symmetry": "Ag", "relative_intensity": null, "raman_active": true, "kinetic_energy": "S 73%, Sc 27%", "motion": "stretches Sc–S"}, {"frequency_cm-1": 309, "symmetry": "Ag", "relative_intensity": null, "raman_active": true, "kinetic_energy": "S 65%, Sc 34%", "motion": "stretches Sc–S"}, {"frequency_cm-1": 314, "symmetry": "Bu (⊥ b)", "relative_intensity": 16, "raman_active": false, "kinetic_energy": "S 82%, Sc 17%", "motion": "stretches Sc–S"}, {"frequency_cm-1": 317, "symmetry": "Ag", "relative_intensity": null, "raman_active": true, "kinetic_energy": "S 68%, Sc 32%", "motion": "stretches Sc–S"}, {"frequency_cm-1": 322, "symmetry": "Bu (⊥ b)", "relative_intensity": 18, "raman_active": false, "kinetic_energy": "S 66%, Sc 32%", "motion": "stretches Sc–S"}, {"frequency_cm-1": 339, "symmetry": "Bu (⊥ b)", "relative_intensity": 20, "raman_active": false, "kinetic_energy": "S 66%, Sc 33%", "motion": "stretches Sc–S"}, {"frequency_cm-1": 347, "symmetry": "Bu (⊥ b)", "relative_intensity": 12, "raman_active": false, "kinetic_energy": "S 63%, Sc 37%", "motion": "stretches Sc–S"}, {"frequency_cm-1": 351, "symmetry": "Ag", "relative_intensity": null, "raman_active": true, "kinetic_energy": "S 68%, Sc 32%", "motion": "stretches Sc–S"}, {"frequency_cm-1": 355, "symmetry": "Ag", "relative_intensity": null, "raman_active": true, "kinetic_energy": "S 74%, Sc 25%", "motion": "stretches Sc–S"}]}, "structure": {"cell": {"a": 10.748, "b": 3.813, "c": 10.882, "beta": 109.63}, "sites": [["Bi", "2e", 0.0355, 0.25, 0.1917], ["Sc", "2e", 0.1607, 0.25, 0.5858], ["Sc", "2e", 0.4416, 0.25, 0.337], ["Sc", "2e", 0.6693, 0.25, 0.9953], ["S", "2e", 0.1223, 0.25, 0.97], ["S", "2e", 0.3911, 0.25, 0.5576], ["S", "2e", 0.4801, 0.25, 0.1144], ["S", "2e", 0.7215, 0.25, 0.7715], ["S", "2e", 0.7976, 0.25, 0.247], ["S", "2e", 0.9197, 0.25, 0.5837]], "relaxed_in": "r²SCAN", "starting_structure": "a calculated one from the Alexandria database"}, "ground_state": {"method": "r²SCAN", "program": "dft", "energy_above_hull_meV_per_atom": 47, "magnetic_order": "none"}, "notes_on_the_results": {"notes": ["The Born charges, as means over directions and each element's atoms, are 5.57 for Bi, 4.09 for Sc and −2.97 for S. A line's dipole needn't follow from the mean Born charges, since their principal values run from 4.29 to 6.50 for Bi, from 3.05 to 4.94 for Sc and from −4.10 to −1.92 for S."]}, "run_times": {"this_property": ["r²SCAN DFPT Γ-point phonons, permittivity and Born charges with their ground state (20 atoms, 40 k-points, further k-points of its own for the field's response): 72 s on 16 vCPUs (AMD EPYC).", "r²SCAN DFPT Γ-point phonons with their ground state (20 atoms, 144 k-points): 2.4 min on 16 vCPUs (AMD EPYC).", "Together these used 57 vCPU-minutes."]}}